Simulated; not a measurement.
{"formula": "Mg3RhIn3", "space_group": "P6_3/mmc", "property": "optical response and colour of a metal", "method": {"name": "r²SCAN", "program": "dft", "known_error": "In our tests on 21 metals, its reflectance near 633 nm missed the measured one by 4 percentage points in the median, but by 19 to 28 in copper, TiN and AuAl₂, and in an earlier test by 38 in VN."}, "notes": ["The spectrum is that of independent particles, without local fields or spin–orbit coupling. The free electrons' damping isn't calculated, but taken as 0.1 eV. The transitions between bands are smeared by 0.1 eV, and their lifetimes, which would smooth peaks and dips, are left out.", "A reflectance is a flat surface's at normal incidence, and the colour is that of its mirror reflection in daylight. They and ε are means over polarisations. The film is free-standing and has that mean ε, and the sunlight is AM1.5G. The sphere is far smaller than the wavelength, and a value for a range is a mean over photon energy. The dip is the lowest clear local minimum from 390 to 750 nm, and its place is only rough.", "The lowest plasmon is taken as the first energy at which ε₁ rises through zero with an ε₂ under 2, or under 5 if that zero is sharp. The strongest peak of energy loss can lie far higher. Over 8 eV ε₁ often grazes zero, so the plasmon can be many eV wide, and another zero could have counted. Its energy hasn't been tested against measurement."], "structure": {"cell": {"a": 8.678, "c": 4.451}, "sites": [["Mg", "6h", 0.5569, 0.1138, 0.25], ["Rh", "2c", "1/3", "2/3", 0.25], ["In", "6h", 0.1495, 0.299, 0.25]], "relaxed_in": "r²SCAN", "starting_structure": "a calculated one from the Alexandria database"}, "values": {"unscreened_plasma_energy_of_free_electrons_eV": 5.07, "least_unscreened_plasma_energy_over_polarisations_eV": 4.68, "polarisation_of_plasmon_and_onset": "along c", "lowest_plasmon_eV": 12.05, "interband_onset_eV": null, "reflectance_percent": {"450 nm": 68, "550 nm": 63, "633 nm": 65, "650 nm": 66}, "permittivity_at_633_nm": {"ε1": -10, "ε2": 21}, "dip_in_reflectance": {"wavelength_nm": 570, "reflectance_percent": 63}, "interband_ε2": {"0.5 eV": 72, "0.75 eV": 54, "1 eV": 46, "1.25 eV": 41, "1.5 eV": 27, "2 eV": 21, "3 eV": 12, "5 eV": 4.8}, "plasmonic_quality_−ε1/ε2_at_633_nm": 0.49, "colour_CIELAB": {"L*": 84, "a*": 1, "b*": -3, "C*": 3}, "sunlight_absorbed_by_an_opaque_piece_percent": 30, "daylight_through_a_10_nm_film_percent": 19, "width_of_hyperbolic_range_eV": 0.0, "absorption_of_a_small_sphere_in_water_um2_per_um3": {"400 to 700 nm": 13, "700 to 1350 nm": 3.7}, "mean_interband_ε2_from_800_to_2500_nm": 46}, "ground_state": {"method": "r²SCAN", "program": "dft", "energy_above_hull_meV_per_atom": 42, "magnetic_order": "none"}, "notes_on_the_results": {"notes": ["The free electrons' plasma energy is 5.07 eV (4.7 across c and 5.8 along c). The plasmon is given for light polarised along c, where the crystal conducts best. With the transitions between bands, the lowest plasmon lies at 12.05 eV, where that polarisation's ε₁ rises through zero and ε₂, with the free electrons' part, is 0.46.", "For light polarised along c, the ε₂ of the transitions between bands is already over 1 at 0.3 eV, the lowest energy that is looked at, so no onset is given. A clear window, in which it stays under 1 just above the plasmon, is looked for only where the plasmon lies under 5 eV.", "At 633 nm, depending on the polarisation, it reflects 67% across c and 63% along c, a contrast of 4 points.", "The absorption of a small sphere of it in water has no strong, clear peak between 0.5 and 5 eV, but rises to 98 μm² per μm³ by 5 eV. The sphere's plasmon needs ε₁ near −3.5 and a small ε₂."]}, "run_times": {"this_property": ["r²SCAN single point with independent-particle optics (14 atoms, 250 k-points, 181 bands, k·p interpolation between the k-points): 2.0 min on 4 vCPUs (AMD EPYC)."]}}